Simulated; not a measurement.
{"material": "amorphous P₀.₇Si₀.₃O₂.₃₅ on Si₃Ge", "family": "amorphous insulators on silicon, germanium and other cubic channels", "design": {"channel": "Si3Ge", "host": "P", "guest": "Si", "share": 0.3, "nitrogen": 0}, "what": "one cell of amorphous P₀.₇Si₀.₃O₂.₃₅", "formula": "O80P24Si10", "method": "Quenched from the melt with the learned potential PET-MAD, which also gave the vibrations, and relaxed with its cell in r²SCAN (our DFT code). The gap with vibrations is from one snapshot, so its difference from the gap at rest is noisy. A gap is at Γ. It passes over one filled level for every 20 anions, and up to as many empty ones that are spread over fewer than ten atoms. The optical permittivity is from r²SCAN in VASP.", "check_against_measurements": {"summary": "This method failed its check, against internal photoemission from one group on 12 channels and photoemission from seven groups on silicon. Between channels, a change in the insulator's conduction edge over the channel's valence edge was 0.68 eV off (root mean square), where 0.5 was allowed and predicting no change gives 0.70. A change of insulator was 0.69 eV off for electrons, against 0.64, and 0.87 for holes, against 0.92. Without silica, both were about twice as far off as predicting no change. Against internal photoemission, the conduction edges of insulators other than silica lay 0.5 eV too low on silicon, on average, and 0.5 eV too high on germanium. Barriers for holes were 0.7 eV too high on average, and Al₂O₃'s and HfO₂'s on silicon 0.9 to 2.3 eV too high. Nine of the alloy channels weren't compared, SiGe among them. The channel's gap, which the barrier for electrons subtracts, is unchecked, as are the density, the permittivity and the bonds.", "properties": {}}, "caveats": ["By our own rule, a cell is partly crystallised if its cations' strongest Bragg peak is over half a perfect crystal's. Glassy ones have 0.15 to 0.4 of it, and some lie between.", "The hybrid's gaps of these glasses can miss those of real films by about 2 eV either way. Silica's is 9.9 eV against a measured 8.9 (Afanas'ev and Stesmans, 2000)."], "quench_ps": 13.8, "partly_crystallised": false, "density_g_cm3": 1.917, "optical_permittivity_zz": 1.964, "gap_ev": {"r2scan": 5.752, "hse06": 6.861, "dielectric_dependent_pbe0": 10.416, "dielectric_dependent_pbe0_with_vibrations": 10.245}, "cations": {"P": {"anions_around": 4.0, "median_bond_angstrom": 1.58}, "Si": {"anions_around": 4.2, "median_bond_angstrom": 1.635}}, "largest_force_left_ev_angstrom": 0.043, "structure_from_learned_potential": {"lattice_angstrom": [[12.777, 0.0, 0.0], [0.0, 12.777, 0.0], [0.0, 0.0, 12.777]], "sites_fractional": [["O", 0.1122, 0.3486, 0.8139], ["O", 0.3617, 0.618, 0.3953], ["O", 0.1476, 0.8507, 0.941], ["P", 0.4033, 0.0458, 0.4751], ["O", 0.7, 0.6542, 0.3678], ["O", 0.7595, 0.5206, 0.2307], ["P", 0.7731, 0.5545, 0.3379], ["O", 0.0621, 0.7892, 0.5592], ["O", 0.958, 0.909, 0.8994], ["O", 0.8193, 0.8093, 0.794], ["O", 0.4131, 0.453, 0.2972], ["O", 0.5809, 0.5478, 0.8395], ["O", 0.7933, 0.3083, 0.541], ["O", 0.0812, 0.5273, 0.9037], ["O", 0.5179, 0.3385, 0.4692], ["Si", 0.782, 0.4407, 0.5519], ["P", 0.6109, 0.7089, 0.3017], ["O", 0.0469, 0.7776, 0.765], ["O", 0.2726, 0.8814, 0.6579], ["Si", 0.6767, 0.9648, 0.7576], ["O", 0.9596, 0.5375, 0.067], ["P", 0.2329, 0.2431, 0.2362], ["P", 0.1714, 0.906, 0.0458], ["P", 0.9357, 0.4159, 0.0738], ["O", 0.0214, 0.4351, 0.3656], ["O", 0.447, 0.0234, 0.8341], ["O", 0.3419, 0.1464, 0.0682], ["O", 0.2445, 0.6832, 0.2338], ["P", 0.4793, 0.901, 0.8387], ["O", 0.1668, 0.8232, 0.1338], ["O", 0.471, 0.152, 0.4755], ["O", 0.8854, 0.5959, 0.3675], ["P", 0.6067, 0.2941, 0.8604], ["O", 0.6625, 0.2014, 0.43], ["O", 0.3165, 0.2439, 0.3127], ["O", 0.297, 0.0568, 0.4409], ["Si", 0.0364, 0.8087, 0.8868], ["O", 0.7974, 0.4573, 0.6825], ["P", 0.5048, 0.1177, 0.7761], ["O", 0.4502, 0.4547, 0.6188], ["O", 0.5801, 0.4044, 0.1561], ["P", 0.1408, 0.7043, 0.1729], ["O", 0.7743, 0.5281, 0.8596], ["O", 0.6666, 0.5193, 0.0146], ["O", 0.9828, 0.3803, 0.183], ["Si", 0.9691, 0.529, 0.4372], ["P", 0.3818, 0.8879, 0.6296], ["P", 0.7344, 0.2054, 0.5419], ["P", 0.5593, 0.23, 0.4913], ["O", 0.6193, 0.2255, 0.5989], ["O", 0.9983, 0.7108, 0.9561], ["O", 0.2774, 0.964, 0.0505], ["Si", 0.4575, 0.843, 0.4166], ["O", 0.4768, 0.97, 0.4108], ["P", 0.1329, 0.6914, 0.5281], ["Si", 0.8806, 0.925, 0.8014], ["O", 0.8716, 0.7722, 0.6146], ["O", 0.1475, 0.4904, 0.2208], ["O", 0.6028, 0.0626, 0.7226], ["O", 0.4651, 0.8649, 0.718], ["O", 0.9504, 0.9346, 0.6942], ["O", 0.7872, 0.1092, 0.569], ["O", 0.6386, 0.7639, 0.2072], ["O", 0.192, 0.1321, 0.199], ["P", 0.8588, 0.5126, 0.7691], ["P", 0.5335, 0.4492, 0.5422], ["O", 0.6241, 0.3269, 0.9778], ["O", 0.4858, 0.4642, 0.9882], ["O", 0.7464, 0.4751, 0.4266], ["O", 0.551, 0.1817, 0.8726], ["O", 0.9073, 0.4743, 0.5309], ["O", 0.0562, 0.6112, 0.4757], ["O", 0.602, 0.9046, 0.844], ["P", 0.59, 0.4268, 0.0476], ["O", 0.3332, 0.3152, 0.9458], ["Si", 0.2872, 0.711, 0.3505], ["O", 0.4223, 0.841, 0.9145], ["O", 0.0426, 0.702, 0.2297], ["O", 0.2521, 0.307, 0.1298], ["O", 0.5631, 0.7794, 0.3928], ["O", 0.1818, 0.1798, 0.9959], ["O", 0.1992, 0.6491, 0.6096], ["O", 0.7845, 0.0068, 0.8103], ["O", 0.5222, 0.6219, 0.2821], ["Si", 0.0457, 0.6029, 0.9994], ["O", 0.6993, 0.2895, 0.7954], ["O", 0.7034, 0.6843, 0.6772], ["P", 0.0424, 0.4127, 0.8751], ["O", 0.7063, 0.8842, 0.6614], ["Si", 0.2196, 0.0853, 0.0796], ["O", 0.5151, 0.3677, 0.8207], ["O", 0.363, 0.8121, 0.3401], ["O", 0.4197, 0.0031, 0.5913], ["O", 0.6463, 0.4457, 0.5788], ["O", 0.4235, 0.8174, 0.5381], ["P", 0.4772, 0.4798, 0.864], ["P", 0.6772, 0.5856, 0.9092], ["Si", 0.9873, 0.8159, 0.658], ["P", 0.2855, 0.2462, 0.0228], ["O", 0.0165, 0.3675, 0.99], ["P", 0.0775, 0.4098, 0.2598], ["O", 0.9194, 0.6057, 0.7437], ["O", 0.928, 0.4248, 0.8254], ["O", 0.3818, 0.5225, 0.8259], ["O", 0.8293, 0.3818, 0.0582], ["O", 0.1479, 0.6393, 0.0693], ["O", 0.6845, 0.697, 0.9238], ["O", 0.4412, 0.1796, 0.7055], ["P", 0.4507, 0.545, 0.3497], ["O", 0.1267, 0.2982, 0.2795], ["O", 0.1924, 0.7372, 0.4291], ["P", 0.77, 0.776, 0.6848], ["O", 0.5268, 0.5298, 0.4483], ["O", 0.104, 0.0027, 0.0693]]}, "structure_after_r2scan": {"lattice_angstrom": [[12.45, 0.693, 0.077], [0.693, 12.286, -0.658], [0.077, -0.658, 13.122]], "sites_fractional": [["O", 0.1154, 0.2901, 0.802], ["O", 0.3574, 0.6151, 0.3713], ["O", 0.1428, 0.8184, 0.9402], ["P", 0.3695, 0.0989, 0.4763], ["O", 0.7089, 0.6906, 0.364], ["O", 0.7955, 0.5147, 0.2592], ["P", 0.7875, 0.5765, 0.3596], ["O", 0.0689, 0.7852, 0.5706], ["O", 0.9402, 0.8912, 0.9109], ["O", 0.8078, 0.7921, 0.7959], ["O", 0.4612, 0.4256, 0.3364], ["O", 0.5691, 0.5947, 0.9007], ["O", 0.7968, 0.3158, 0.4955], ["O", 0.0857, 0.4841, 0.8982], ["O", 0.4808, 0.3737, 0.5418], ["Si", 0.7873, 0.4484, 0.5491], ["P", 0.6042, 0.7085, 0.298], ["O", 0.0468, 0.7505, 0.7669], ["O", 0.236, 0.9365, 0.635], ["Si", 0.656, 0.9618, 0.7547], ["O", 0.9594, 0.5166, 0.0596], ["P", 0.2685, 0.2171, 0.2312], ["P", 0.1599, 0.8821, 0.0452], ["P", 0.9537, 0.3913, 0.0746], ["O", 0.0265, 0.4311, 0.3579], ["O", 0.4202, 0.0754, 0.8026], ["O", 0.3641, 0.0918, 0.0487], ["O", 0.2344, 0.6837, 0.2169], ["P", 0.4382, 0.9451, 0.8094], ["O", 0.1187, 0.8149, 0.1274], ["O", 0.4644, 0.1776, 0.4796], ["O", 0.8961, 0.6183, 0.3996], ["P", 0.6231, 0.301, 0.8615], ["O", 0.6203, 0.2675, 0.4075], ["O", 0.3613, 0.2061, 0.2962], ["O", 0.2604, 0.1482, 0.4676], ["Si", 0.0288, 0.7826, 0.8887], ["O", 0.8151, 0.4273, 0.6742], ["P", 0.5003, 0.1517, 0.7583], ["O", 0.4763, 0.5421, 0.6763], ["O", 0.6202, 0.4015, 0.166], ["P", 0.122, 0.6922, 0.1661], ["O", 0.7486, 0.5024, 0.846], ["O", 0.6933, 0.5136, 0.0283], ["O", 0.0255, 0.3664, 0.1705], ["Si", 0.9813, 0.5278, 0.4486], ["P", 0.349, 0.9306, 0.6079], ["P", 0.7294, 0.2213, 0.4711], ["P", 0.5421, 0.2634, 0.502], ["O", 0.6401, 0.2216, 0.5682], ["O", 0.9925, 0.6865, 0.9501], ["O", 0.276, 0.9112, 0.0639], ["Si", 0.4224, 0.8698, 0.3975], ["O", 0.4183, 0.0023, 0.3947], ["P", 0.1506, 0.687, 0.5196], ["Si", 0.8605, 0.9114, 0.8176], ["O", 0.8811, 0.7443, 0.6214], ["O", 0.169, 0.4884, 0.2396], ["O", 0.5936, 0.0662, 0.7052], ["O", 0.4337, 0.8975, 0.6916], ["O", 0.9338, 0.9218, 0.7157], ["O", 0.7828, 0.1148, 0.4332], ["O", 0.6148, 0.7267, 0.1918], ["O", 0.2199, 0.1078, 0.1926], ["P", 0.8553, 0.4835, 0.7732], ["P", 0.5308, 0.4922, 0.5832], ["O", 0.6483, 0.3203, 0.9787], ["O", 0.5037, 0.4742, 0.023], ["O", 0.7423, 0.5212, 0.4497], ["O", 0.5524, 0.2002, 0.8604], ["O", 0.9162, 0.4731, 0.5307], ["O", 0.0802, 0.5898, 0.4952], ["O", 0.5627, 0.9203, 0.8267], ["P", 0.6194, 0.4254, 0.0616], ["O", 0.355, 0.2716, 0.9479], ["Si", 0.2731, 0.71, 0.3332], ["O", 0.3631, 0.9072, 0.8776], ["O", 0.0248, 0.6896, 0.2261], ["O", 0.2868, 0.2768, 0.1309], ["O", 0.5404, 0.8068, 0.3689], ["O", 0.1974, 0.1571, 0.999], ["O", 0.247, 0.6588, 0.5762], ["O", 0.7541, 0.9994, 0.8256], ["O", 0.5448, 0.603, 0.3121], ["Si", 0.0429, 0.5751, 0.992], ["O", 0.714, 0.2774, 0.7905], ["O", 0.7132, 0.6585, 0.6654], ["P", 0.0455, 0.3674, 0.8689], ["O", 0.7002, 0.8669, 0.6626], ["Si", 0.2355, 0.0526, 0.071], ["O", 0.5382, 0.4019, 0.841], ["O", 0.3316, 0.8201, 0.3276], ["O", 0.3918, 0.0433, 0.5804], ["O", 0.6505, 0.4532, 0.5825], ["O", 0.3945, 0.8484, 0.515], ["P", 0.483, 0.5088, 0.9101], ["P", 0.6922, 0.5866, 0.9349], ["Si", 0.9883, 0.8003, 0.6683], ["P", 0.3092, 0.2063, 0.019], ["O", 0.0271, 0.3297, 0.9805], ["P", 0.1016, 0.4043, 0.2613], ["O", 0.9127, 0.5795, 0.7692], ["O", 0.9241, 0.3907, 0.8305], ["O", 0.3733, 0.5486, 0.8908], ["O", 0.8488, 0.3532, 0.0785], ["O", 0.1415, 0.6125, 0.0653], ["O", 0.7353, 0.6898, 0.9571], ["O", 0.4549, 0.2314, 0.6925], ["P", 0.4664, 0.5392, 0.3729], ["O", 0.1645, 0.291, 0.2837], ["O", 0.1706, 0.7292, 0.4118], ["P", 0.7719, 0.7539, 0.6844], ["O", 0.5045, 0.5612, 0.4879], ["O", 0.106, 0.0003, 0.0556]]}, "run_times": ["r²SCAN and HSE06 on the channel's crystal in our DFT code (8 atoms): 120 s on 16 vCPUs (Intel Xeon).", "melt, quench and vibrations of the glass with PET-MAD, 6 runs (114 atoms): 2,326 to 2,442 s each on 4 vCPUs (AMD EPYC).", "r²SCAN relaxation of the glass in our DFT code, 5 runs (114 atoms): 423 to 877 s each on 16 vCPUs (AMD EPYC, Intel Xeon).", "levels of the glass in our DFT code, once with HSE06 and twice with dielectric-dependent PBE0, 5 runs (114 atoms): 280 to 1,039 s each on 16 vCPUs (AMD EPYC, Intel Xeon).", "r²SCAN relaxation of the glass in our DFT code, with no result: 3,830 s on 16 vCPUs (AMD EPYC).", "melt and quench of the insulator on the channel with PET-MAD, 10 runs (228 atoms): 974 to 1,493 s each on 16 vCPUs (AMD EPYC).", "r²SCAN relaxation of the stack in our DFT code, 10 runs (228 atoms): 219 to 529 s each on 16 vCPUs (Intel Xeon)."]}